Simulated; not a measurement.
{"formula": "Ag2BiF6", "space_group": "Pmn2_1", "property": "Bader charges", "method": {"name": "r²SCAN, with Bader's analysis of the density", "program": "our DFT code", "known_error": "In our tests on over 100 crystals, our DFT code's and VASP's mean charges of an element differed by 0.01 e in the median, and by about 0.3 e at most, in perchlorates, where our DFT code's match a calculation with all the electrons."}, "notes": ["Sites are numbered by element in the order of the structure's list, and are given only where an element's atoms differ by 0.05 e or more.", "A Bader charge is not an oxidation state: in a salt it's usually smaller, and in an alloy it also counts how the atoms share the space.", "Our own script averages the atoms' charges, and gives any maximum of the density on a bond between two like atoms of a non-metal or metalloid to those atoms.", "Electrons between the atoms, as in an electride, count as an atom's unless the density has a maximum there.", "The values leave out spin–orbit coupling.", "The remaining notes are on the crystal's structure and ground state.", "Without a U, r²SCAN can turn an insulating oxide or halide with moments into a metal.", "r²SCAN can give a metal moments that are too large, or that the real one lacks, and can choose the wrong order."], "structure": {"cell": {"a": 11.556, "b": 5.563, "c": 4.252}, "sites": [["Ag", "4b", 0.1709, 0.2333, 0], ["Bi", "2a", 0, 0.721, 0.4433], ["F", "2a", 0, 0.397, 0.1005], ["F", "2a", 0, 0.8909, 0.9265], ["F", "4b", 0.1525, 0.4958, 0.5962], ["F", "4b", 0.167, 0.9709, 0.3962]], "relaxed_in": "r²SCAN", "starting_structure": "a calculated one from the Alexandria database"}, "values": {"mean_charges_e": {"Ag": 1.07, "Bi": 2.27, "F": -0.73}, "charges_of_unlike_sites_e": {"F1": -0.71, "F2": -0.78, "F3": -0.74, "F4": -0.71}, "mean_basin_volumes_Å3": {"Ag": 17.5, "Bi": 16.9, "F": 14.1}}, "ground_state": {"method": "r²SCAN", "program": "our DFT code", "energy_above_hull_meV_per_atom": 31, "magnetic_order": "ferromagnetic"}, "notes_on_the_results": {"notes": ["The remaining notes are on the crystal's structure and ground state.", "The crystal's relaxation began in space group P4_2/mnm with 18 atoms in the primitive cell, and didn't keep that symmetry."]}, "run_times": {"this_property": ["Our DFT code, r²SCAN single point with Bader charges (36 atoms, 192 k-points, spin-polarised): 4.4 min on 16 vCPUs (AMD EPYC)."]}}